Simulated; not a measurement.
{"formula": "Ba2CdTe2F2", "space_group": "P-4m2", "property": "electric field gradients and quadrupole couplings", "method": {"name": "r²SCAN+rVV10", "program": "dft", "known_error": "In our tests on 74 crystals, 83 quadrupole couplings of various elements lay typically 10% from the measured ones, and within 25% four times in five, though small ones can be far off."}, "notes": ["The gradients are for atoms at rest. Vzz is the tensor's principal value of largest size. A coupling is the size of eQVzz/h, for the isotope's tabulated quadrupole moment Q (Stone, IAEA, INDC(NDS)-0833, 2021). A site's number counts its element's sites in the structure's order.", "Spin–orbit coupling is left out, which can move the gradients at and beside Te. In our tests it moved some heavy elements' by next to nothing, and Bi's in Bi₂Se₃ by over half.", "The remaining notes are on the crystal's structure and ground state.", "The gap in r²SCAN+rVV10 is typically 20 to 30% too narrow, by our tests.", "With spin–orbit coupling a gap in r²SCAN+rVV10 is usually too narrow, so it needn't be nearer the real one than the gap without."], "structure": {"cell": {"a": 4.494, "c": 9.688}, "sites": [["Ba", "2g", 0, 0.5, 0.3542], ["Cd", "1a", 0, 0, 0], ["Te", "2g", 0, 0.5, 0.82], ["F", "1c", 0.5, 0.5, 0.5], ["F", "1d", 0, 0, 0.5]], "relaxed_in": "r²SCAN+rVV10", "starting_structure": "a calculated one from the Open Quantum Materials Database"}, "values": {"sites": {"Ba": {"Vzz_1e21_V_per_m2": 6.21, "asymmetry": 0.6, "Vzz_axis": "along c", "isotope": "137Ba", "quadrupole_coupling_size_MHz": 35.4, "highest_NQR_line_MHz": 18.8}, "Cd": {"Vzz_1e21_V_per_m2": -1.27, "asymmetry": 0.0}, "Te": {"Vzz_1e21_V_per_m2": -26.7, "asymmetry": 0.57}, "F1": {"Vzz_1e21_V_per_m2": -0.42, "asymmetry": 0.0}, "F2": {"Vzz_1e21_V_per_m2": -0.006, "asymmetry": 0.0}}}, "ground_state": {"method": "r²SCAN+rVV10", "program": "dft", "energy_above_hull_meV_per_atom": 0, "magnetic_order": "none"}, "run_times": {"this_property": ["r²SCAN+rVV10 single point with electric field gradients (7 atoms, 196 k-points): 18 s on 4 vCPUs (Intel Xeon)."]}}